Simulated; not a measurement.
{"formula": "Sr2LaF7", "space_group": "P3m1", "property": "elastic stiffness", "method": {"name": "r²SCAN, from the stresses under strains of about 1% with the atoms relaxed, at 0 K", "program": "dft", "known_error": "In our tests of r²SCAN on semiconductors and insulators without moments, the bulk modulus was typically 6% from the measured one (167 crystals), and the shear modulus 4%, mostly too high (57)."}, "notes": ["The constants are the independent ones, in Voigt's notation, with x along a and y in the plane of a and b.", "The first three moduli are a polycrystal's, as Hill's means of Reuss's and Voigt's bounds, and they give the sound speeds and the Debye temperature. The hydrostatic bulk modulus is a single crystal's, in the limit of zero pressure. The minimum conductivity is Cahill's estimate of what vibrations alone would carry in the same solid fully disordered, at high temperature, and isn't the crystal's.", "An elastically stable crystal can still have unstable vibrations.", "The remaining notes are on the crystal's structure and ground state.", "The gap of a halide in r²SCAN is typically 25 to 35% too narrow, by our tests."], "values": {"bulk_modulus_GPa": 88.3, "shear_modulus_GPa": 30.0, "young_modulus_GPa": 80.7, "poisson_ratio": 0.35, "elastically_stable": true, "elastic_constants_GPa": {"C11": 140, "C12": 97.3, "C13": 49.0, "C33": 133, "C44": 36.0, "C14": -9.4}, "density_g_per_cm3": 5.01, "hydrostatic_bulk_modulus_GPa": 87.2, "bulk_modulus_bounds_GPa": [87.2, 89.4], "shear_modulus_bounds_GPa": [26.7, 33.3], "universal_anisotropy_index": 1.3, "bulk_over_shear_modulus": 2.95, "young_moduli_along_x_y_z_GPa": [64.1, 64.1, 113], "linear_compressibilities_along_x_y_z_per_TPa": [3.14, 3.14, 5.2], "longitudinal_sound_speed_km_per_s": 5.06, "transverse_sound_speed_km_per_s": 2.45, "mean_sound_speed_km_per_s": 2.75, "debye_temperature_K": 333, "minimum_lattice_thermal_conductivity_W_per_m_K": 0.92}, "structure": {"cell": {"a": 4.104, "c": 10.17}, "sites": [["Sr", "1a", 0, 0, 0], ["Sr", "1b", "1/3", "2/3", 0.3318], ["La", "1c", "2/3", "1/3", 0.6493], ["F", "1a", 0, 0, 0.2393], ["F", "1a", 0, 0, 0.5213], ["F", "1a", 0, 0, 0.7627], ["F", "1b", "1/3", "2/3", 0.0791], ["F", "1b", "1/3", "2/3", 0.6272], ["F", "1c", "2/3", "1/3", 0.4062], ["F", "1c", "2/3", "1/3", 0.901]], "relaxed_in": "r²SCAN", "starting_structure": "a calculated one from the Alexandria database"}, "ground_state": {"method": "r²SCAN", "program": "dft", "energy_above_hull_meV_per_atom": 46, "magnetic_order": "none"}, "run_times": {"this_property": ["r²SCAN relaxation in a fixed cell for the elastic constants, 4 runs (10 atoms, 144 k-points): from 10 s (4 steps) to 15 s (5 steps) on 16 vCPUs (AMD EPYC), summing to 50 s.", "r²SCAN relaxation in a fixed cell for the elastic constants (10 atoms, 144 k-points, 4 steps): 15 s on 4 vCPUs (AMD EPYC).", "Together these used 14 vCPU-minutes."]}}